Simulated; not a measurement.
{"formula": "LaYBiAs", "space_group": "R3m", "property": "optical response and colour of a metal", "method": {"name": "r²SCAN+rVV10", "program": "dft", "known_error": "In our tests on 21 metals, its reflectance near 633 nm missed the measured one by 4 percentage points in the median, but by 19 to 28 in copper, TiN and AuAl₂, and in an earlier test by 38 in VN."}, "notes": ["The spectrum is that of independent particles, without local fields or spin–orbit coupling. The free electrons' damping isn't calculated, but taken as 0.1 eV. The transitions between bands are smeared by 0.1 eV, and their lifetimes, which would smooth peaks and dips, are left out.", "A reflectance is a flat surface's at normal incidence, and the colour is that of its mirror reflection in daylight. They and ε are means over polarisations. The film is free-standing and has that mean ε, and the sunlight is AM1.5G. The sphere is far smaller than the wavelength, and a value for a range is a mean over photon energy. The dip is the lowest clear local minimum from 390 to 750 nm, and its place is only rough.", "r²SCAN+rVV10 misplaces the f levels of La, so the transitions from or to them are unreliable.", "The lowest plasmon is taken as the first energy at which ε₁ rises through zero with an ε₂ under 2, or under 5 if that zero is sharp. The strongest peak of energy loss can lie far higher. Over 8 eV ε₁ often grazes zero, so the plasmon can be many eV wide, and another zero could have counted. Its energy hasn't been tested against measurement."], "values": {"unscreened_plasma_energy_of_free_electrons_eV": 1.72, "least_unscreened_plasma_energy_over_polarisations_eV": 1.63, "polarisation_of_plasmon_and_onset": "none, as they are those of the mean ε", "lowest_plasmon_eV": 14.89, "interband_onset_eV": null, "reflectance_percent": {"450 nm": 39, "550 nm": 35, "633 nm": 34, "650 nm": 35}, "permittivity_at_633_nm": {"ε1": 7.6, "ε2": 9.1}, "dip_in_reflectance": {"wavelength_nm": 600, "reflectance_percent": 33}, "interband_ε2": {"0.5 eV": 3.2, "0.75 eV": 7.8, "1 eV": 13, "1.25 eV": 14, "1.5 eV": 12, "2 eV": 8.8, "3 eV": 12, "5 eV": 9.2}, "colour_CIELAB": {"L*": 65, "a*": 1, "b*": -5, "C*": 5}, "sunlight_absorbed_by_an_opaque_piece_percent": 61, "daylight_through_a_10_nm_film_percent": 42, "width_of_hyperbolic_range_eV": 0.0, "absorption_of_a_small_sphere_in_water_um2_per_um3": {"400 to 700 nm": 11, "700 to 1350 nm": 5.3}, "mean_interband_ε2_from_800_to_2500_nm": 10}, "structure": {"cell": {"a": 4.383, "c": 21.698}, "sites": [["La", "3a", 0, 0, 0], ["Y", "3a", 0, 0, 0.4865], ["Bi", "3a", 0, 0, 0.2385], ["As", "3a", 0, 0, 0.7469]], "relaxed_in": "r²SCAN+rVV10", "starting_structure": "a calculated one from the Alexandria database"}, "ground_state": {"method": "r²SCAN+rVV10", "program": "dft", "energy_above_hull_meV_per_atom": 75, "magnetic_order": "none"}, "notes_on_the_results": {"notes": ["The free electrons' plasma energy is 1.72 eV (1.8 across c and 1.6 along c). The mean ε₁ first rises through zero at 0.38 eV, but with an ε₂ of 9.0 that is too damped to count as a plasmon. The lowest zero that is sharp, or has little loss, is the plasmon at 14.89 eV.", "Up to 8 eV, the mean ε₂ of the transitions between bands has local peaks of 14 at 1.2 eV and 12 at 4.0 eV. It is already over 1 at 0.3 eV, the lowest energy that is looked at, so no onset is given. A clear window, in which it stays under 1 just above the plasmon, is looked for only where the plasmon lies under 5 eV.", "At 633 nm, depending on the polarisation, it reflects 32% across c and 40% along c, a contrast of 8 points.", "The absorption of a small sphere of it in water has no strong, clear peak between 0.5 and 5 eV, but rises to 48 μm² per μm³ by 5 eV. The sphere's plasmon needs ε₁ near −3.5 and a small ε₂.", "From 4.45 eV to 4.73 eV, ε₁ is negative for one polarisation and positive for another, and that is the widest of several such stretches. But to count as hyperbolic it has to be larger in size than ε₂ in both, and no such range is 0.05 eV wide. Within that stretch it comes nearest at 4.64 eV, where ε is −0.15 + 9.2i across c and 1.8 + 10i along c.", "The remaining notes are on the crystal's structure and ground state.", "Spin–orbit coupling takes the ground state's density of states at the Fermi level from 0.11 to 0.15 per eV per atom."]}, "run_times": {"this_property": ["r²SCAN+rVV10 single point with independent-particle optics (4 atoms, 500 k-points, 78 bands, k·p interpolation between the k-points): 55 s on 4 vCPUs (AMD EPYC)."]}}